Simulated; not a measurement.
{"formula": "CsBiVI6", "space_group": "P312", "property": "effective masses", "method": {"name": "r²SCAN+U+rVV10 without spin–orbit coupling or phonons, as the bare bands' conductivity masses, averaged over each edge's carriers at 300 K", "program": "The DFT code and BoltzTraP2 26.3.1"}, "notes": ["A carrier's mass is the harmonic mean over directions.", "The distance to the next band is the least at one k-point, among the states within 0.1 eV of the edge.", "A density-of-states mass is that of one band with both spins which would hold as many carriers.", "The moments are held in their order, which a real crystal may have lost at 300 K. Another order, even of nearly the same energy, can halve or double a heavy mass.", "These masses can depend strongly on the U, and with the same U two codes differed by a quarter in one of our tests. Real carriers in such a crystal may hop as small polarons, which are left out.", "Coordinates of k are in the reciprocal axes of the conventional cell.", "The remaining notes are on the crystal's structure and ground state.", "In our tests on five chlorides and bromides, the gap in r²SCAN with a U was up to 1.5 eV too narrow.", "With spin–orbit coupling a gap in r²SCAN+U+rVV10 is usually too narrow, so it needn't be nearer the real one than the gap without.", "r²SCAN+U+rVV10 can choose the wrong magnetic order, or give one to a crystal that really has none."], "caution": "Some of these results are doubtful; see the notes after them.", "structure": {"cell": {"a": 7.611, "c": 8.563}, "sites": [["Cs", "1a", 0, 0, 0], ["Bi", "1d", "1/3", "2/3", 0.5], ["V", "1f", "2/3", "1/3", 0.5], ["I", "6l", 0.3722, 0.021, 0.3007]], "relaxed_in": "r²SCAN+U+rVV10 (U = 1 eV on V)", "starting_structure": "a calculated one from the Alexandria database"}, "values": {"electron_mass_mₑ": 2.3, "electron_masses_by_direction_mₑ": {"in the ab plane": 2.3, "along c": 2.5}, "electron_density_of_states_mass_mₑ": 3.4, "effective_density_of_conduction_states_at_300_K_per_cm3": 1.6e+20, "conduction_bottom_at": "near k = (0.67, −0.33, 0.21)", "distance_to_the_next_conduction_band_of_its_spin_eV": 0.02, "distance_to_the_conduction_bottom_of_the_other_spin_eV": 0.01, "hole_mass_mₑ": 6.6, "hole_masses_by_direction_mₑ": {"in the ab plane": 5.6, "along c": 11}, "hole_density_of_states_mass_mₑ": 4.8, "effective_density_of_valence_states_at_300_K_per_cm3": 2.6e+20, "valence_top_at": "near k = (0.33, 0.33, 0.08)", "distance_to_the_next_valence_band_of_its_spin_eV": 0.03, "distance_to_the_valence_top_of_the_other_spin_eV": 0.8}, "ground_state": {"method": "r²SCAN+U+rVV10", "program": "dft", "energy_above_hull_meV_per_atom": 65, "magnetic_order": "ferromagnetic", "kind_of_order_is_decided_in_this_method": false}, "notes_on_the_results": {"notes": ["Spin–orbit coupling, which is left out, takes much of r²SCAN+U+rVV10's gap, so the real masses may be far from these, and even several times lighter.", "HSE06 puts the valence top at A, so the holes' masses may differ from these.", "The remaining notes are on the crystal's structure and ground state.", "The magnetic order is undecided, since the lowest states are too close to rank with confidence. The spins lie 7.6 Å or more apart and hardly couple, so they would be paramagnetic at all but the lowest temperatures.", "The gap depends on the order: in r²SCAN+U+rVV10 and on the same k-points, another state, with opposed spins and no net moment, has a gap that is 0.09 eV wider."], "on_the_method": {"known_error": "We have no test on magnets or on bands as narrow as its holes', whose masses depend strongly on the functional and the U, and whose real carriers often hop as small polarons."}}, "run_times": {"this_property": ["r²SCAN+U+rVV10 single point with band energies, 6 runs (9 atoms, 192 k-points, spin-polarised): from 22 s (bands at 2 k-points) to 2.3 min (bands at 320 k-points) on 16 vCPUs, summing to 7.3 min.", "BoltzTraP2, band interpolation and Boltzmann transport (9 atoms, 9 bands, 354 irreducible k-points): 4 s on 4 vCPUs (AMD EPYC).", "Together these used 2.0 vCPU-hours."]}}